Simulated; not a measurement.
{"reaction": "MgCpBr → MgCp + Br", "what": "Loss of Br from bromo(cyclopentadienyl)magnesium as a radical, in the gas", "ligands": {"Cp": "cyclopentadienyl"}, "about": "Each species is calculated as one uncharged molecule in vacuum, in its lowest form found, whatever its form in a real solid, liquid or vapour. Molecules are chosen to fill series, and some have never been made.", "series": ["Loss of X from MgCpX as a radical, in the gas", "Loss of Br from MgBrZ as a radical, in the gas"], "method": {"program": "The DFT code, in Gaussian basis sets, with all electrons and scalar relativity (X2C).", "structures": "Shapes, conformers and spins were searched with the learned potential OrbMol-v2. The lowest few of each spin were then relaxed in PBE0-D3(BJ), which also gave the harmonic vibrations. That used x2c-TZVPPall on C and H, and the energies' basis on other atoms.", "energies": "Single points on those structures, each with a search for lower electronic states, in x2c-TZVPPall (quadruple zeta from K on) with added diffuse functions, and with no counterpoise correction. Open shells are unrestricted, and so is a singlet where that lowers it. Each species has the spin that is lowest in ωB97M-V, which is the main method. ωB97M(2) is a double hybrid.", "CCSD(T)": "On restricted Hartree–Fock orbitals, in x2c-TZVPPall, plus MP2's change on going to x2c-QZVPPall with added diffuse functions. Hf to Hg instead have cc-pwCVTZ-PP and cc-pwCVQZ-PP, with core potentials. The valence is correlated, with any shells just under it, and the rest is frozen. It isn't extrapolated to a complete basis.", "thermal_terms": "An ideal gas at 1 bar, of rigid rotors with PBE0-D3(BJ)'s unscaled harmonic vibrations. The entropy of modes under about 100 cm⁻¹ is damped by Grimme's formula. Only one conformer counts, so entropies and free energies of floppy molecules are rough. All the methods share these terms, and the spin–orbit shift.", "charges_and_bond_orders": "Intrinsic charges and spin populations come from the DFT code's own form of intrinsic atomic orbitals, and bond orders are Wiberg–Mayer indices in similar orbitals.", "spin_orbit_coupling": "Only degenerate radicals' first-order lowering is counted, from their PBE0 orbitals, or for a free atom from the DFT code's built-in PBE atom."}, "check_against_measurements": "This reaction counts as unchecked, as the check had too few cases like it. On 36 measured main-group bond enthalpies (nearly all to H, halogens or alkyls, and none of them to Ga or In), ωB97M-V is off by a mean of 10 kJ/mol (3.1%), and passes the marks that were set beforehand.", "check_of_the_search": "Of 139 random reactions that were searched again, with 2.5 times the effort and other random starts, 0 of 263 species and 2 of 32 saddles came out over 4 kJ/mol lower. The largest fall in a barrier was 41 kJ/mol (13%). The reaction enthalpies moved by a mean of 0.1 kJ/mol (0.04%). That leaves out 1 whose repeat hadn't ended.", "products_less_reactants": {"enthalpy_at_298_K_kJ_per_mol": {"ωB97M-V": 416.0, "PBE0-D3(BJ)": 405.9, "r²SCAN-D4": 412.0, "ωB97M(2)": 406.0, "CCSD(T)": 412.9}, "agreement": "The 5 values agree on its sign. They span 10 kJ/mol, or 2% of ωB97M-V's.", "its_parts_kJ_per_mol": {"ωB97M-V electronic energy": 433.9, "spin–orbit shift": -15.4, "PBE0-D3(BJ) zero-point energy": -3.7, "heating to 298 K": 1.3}, "PBE0-D3(BJ)_entropy_at_298_K_J_per_mol_K": 126, "ωB97M-V_Gibbs_energy_at_1_bar_kJ_per_mol": {"298 K": 379, "500 K": 352, "700 K": 325}, "D3(BJ)_dispersion's_part_of_PBE0's_value_kJ_per_mol": 5.7}, "the_broken_bond_in_PBE0-D3(BJ)": {"ligand": "Br", "distances_Å": {"Mg–Br": 2.336}, "bond_order": 0.47, "relaxed_force_constant_N_per_m": 163, "ligand's_intrinsic_charge_e": -0.75, "ligand's_Bader_charge_e": -0.85, "electronic_energy_to_part_the_unrelaxed_fragments_kJ_per_mol": 425, "their_relaxation_afterwards_kJ_per_mol": {"the rest": -2, "the ligand": 0}}, "ceilings_on_the_rate": {"method": "A rough ceiling, as no path was searched: the equilibrium constant, times the rate at which the two products would rejoin if every collision of hard spheres 5 Å across did so, and at most kT/h. A barrier to rejoining, a change of spin or the need to line up makes the real rate lower, perhaps by powers of ten. It's the forward rate alone, in the high-pressure limit, so a small molecule at a reactor's pressure can be far slower, and a surface far faster. The rates aren't checked against measurements, and an error of 10 kJ/mol changes one 8-fold at 300 °C. The methods share their entropies, whose error can be tenfold too, and isn't in the spread.", "200 °C": {"log10_of_the_rate_per_s": {"ωB97M-V": -29.5, "PBE0-D3(BJ)": -28.3, "r²SCAN-D4": -29.0, "ωB97M(2)": -28.4, "CCSD(T)": -29.1}, "spread_across_methods_in_powers_of_ten": 1.1, "in_ωB97M-V": {"set_by": "the products' parting", "ΔH_kJ_per_mol": 416, "log10_of_the_prefactor_of_exp(−ΔH/RT)_per_s": 16.4}}, "300 °C": {"log10_of_the_rate_per_s": {"ωB97M-V": -21.4, "PBE0-D3(BJ)": -20.5, "r²SCAN-D4": -21.1, "ωB97M(2)": -20.5, "CCSD(T)": -21.2}, "spread_across_methods_in_powers_of_ten": 0.9, "in_ωB97M-V": {"set_by": "the products' parting", "ΔH_kJ_per_mol": 415, "log10_of_the_prefactor_of_exp(−ΔH/RT)_per_s": 16.4}}, "400 °C": {"log10_of_the_rate_per_s": {"ωB97M-V": -15.8, "PBE0-D3(BJ)": -15.0, "r²SCAN-D4": -15.5, "ωB97M(2)": -15.0, "CCSD(T)": -15.6}, "spread_across_methods_in_powers_of_ten": 0.8, "in_ωB97M-V": {"set_by": "the products' parting", "ΔH_kJ_per_mol": 415, "log10_of_the_prefactor_of_exp(−ΔH/RT)_per_s": 16.4}}}, "species": [{"species": "MgCpBr", "name": "bromo(cyclopentadienyl)magnesium", "formula": "C5H5BrMg", "spin": "singlet", "starts_relaxed": {"by the learned potential": 24, "by DFT, until clearly higher": 1}, "in_PBE0-D3(BJ)": {"bonds_to_the_centre": [{"ligand": "Cp", "count": 1, "binds": "by 5 of its 5 possible donor atoms", "distances_Å": {"Mg–C": [2.293, 2.293, 2.293, 2.293, 2.293]}, "sum_of_those_bonds'_orders": 0.29, "ligand's_intrinsic_charge_e": -0.9}, {"ligand": "Br", "count": 1, "distances_Å": {"Mg–Br": 2.336}, "bond_order": 0.47, "relaxed_force_constant_N_per_m": 163, "ligand's_intrinsic_charge_e": -0.75}], "angles_degrees": {"Br–Mg–Cp": [180]}, "centre's_charge_e": {"intrinsic": 1.65, "Bader": 1.68}, "dipole_moment_D": 2.96, "highest_filled_level_eV": -7.3, "orbital_gap_eV": 6.42, "zero_point_energy_kJ_per_mol": 223.1, "entropy_at_298_K_J_per_mol_K": 344, "strongest_harmonic_infrared_bands_[cm⁻¹,km/mol]": [[278, 6], [522, 102], [810, 268], [1033, 48], [1151, 6]], "atoms_Å": "Mg 0.000 0.000 0.000; C -0.254 -0.734 -2.158; C -0.989 0.468 -2.015; C -2.015 0.243 -1.066; C -1.915 -1.098 -0.622; C -0.826 -1.701 -1.297; H 0.582 -0.891 -2.823; H -0.812 1.388 -2.553; H -2.758 0.961 -0.753; H -2.567 -1.581 0.090; H -0.503 -2.726 -1.190; Br 1.440 0.678 1.709"}}, {"species": "MgCp", "name": "(cyclopentadienyl)magnesium", "formula": "C5H5Mg", "spin": "doublet", "⟨S²⟩_in_ωB97M-V": 0.75, "starts_relaxed": {"by the learned potential": 24, "by DFT, until clearly higher": 1}, "in_PBE0-D3(BJ)": {"bonds_to_the_centre": [{"ligand": "Cp", "count": 1, "binds": "by 5 of its 5 possible donor atoms", "distances_Å": {"Mg–C": [2.349, 2.349, 2.351, 2.352, 2.353]}, "sum_of_those_bonds'_orders": 0.27, "ligand's_intrinsic_charge_e": -0.94}], "centre's_charge_e": {"intrinsic": 0.94, "Bader": 0.89}, "centre's_intrinsic_spin_population": 0.94, "dipole_moment_D": 0.46, "highest_filled_level_eV": -4.89, "orbital_gap_eV": 2.96, "zero_point_energy_kJ_per_mol": 219.4, "entropy_at_298_K_J_per_mol_K": 295, "strongest_harmonic_infrared_bands_[cm⁻¹,km/mol]": [[383, 48], [802, 247], [1033, 30], [1156, 8], [1470, 5]], "atoms_Å": "Mg 0.000 0.000 0.000; C -0.815 2.184 -0.316; C 0.221 2.251 0.643; C 1.426 1.867 0.013; C 1.135 1.562 -1.337; C -0.250 1.758 -1.540; H -1.852 2.436 -0.150; H 0.114 2.563 1.672; H 2.402 1.834 0.474; H 1.850 1.255 -2.087; H -0.779 1.628 -2.472"}}, {"species": "Br", "name": "bromine atom", "formula": "Br", "smiles": "[Br]", "spin": "doublet", "⟨S²⟩_in_ωB97M-V": 0.752}], "run_times": ["search over shapes, conformers and spins, with the learned potential OrbMol-v2, 2 runs (11 to 12 atoms): 19 to 35 s each on 4 vCPUs (AMD EPYC).", "PBE0-D3(BJ) relaxations and vibrations, in the DFT code (12 atoms): 104 s on 8 vCPUs (AMD EPYC).", "single points in four functionals, with PBE0's charges and bond orders, in the DFT code (12 atoms): 133 s on 8 vCPUs (Intel Xeon).", "PBE0-D3(BJ) relaxations and vibrations, in the DFT code, 2 runs (1 to 11 atoms): 7 to 46 s each on 4 vCPUs (AMD EPYC, Intel Xeon).", "single points in four functionals, with PBE0's charges and bond orders, in the DFT code, 2 runs (1 to 11 atoms): 12 to 67 s each on 4 vCPUs (AMD EPYC, Intel Xeon).", "CCSD(T) in a triple-zeta basis, and MP2 in a quadruple-zeta one, in the DFT code, 2 runs (11 to 12 atoms): 84 to 120 s each on 16 vCPUs (AMD EPYC).", "CCSD(T) in a triple-zeta basis, and MP2 in a quadruple-zeta one, in the DFT code (1 atoms): 4 s on 4 vCPUs (AMD EPYC).", "PBE0-D3(BJ) single points of the two unrelaxed fragments, in the DFT code (11 atoms): 8 s on 4 vCPUs (AMD EPYC)."]}